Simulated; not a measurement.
{"formula": "CaInP", "space_group": "P4/nmm", "property": "plasma frequency and Fermi velocity", "method": {"name": "r²SCAN+rVV10", "program": "The DFT code and BoltzTraP2 26.3.1", "known_error": "In our tests on 28 metals, its plasma frequencies missed the measured ones by 13% in the median and were mostly too high, most of all in the magnets Fe and FeSn, at 1.7 and 2.6 times the measured."}, "notes": ["BoltzTraP2 interpolated the bands from 135 irreducible k-points. The sums over the Fermi surface are at 300 K, without spin–orbit coupling. The plasma frequency is Drude's, unscreened. All electrons are taken to have one mean free path λ, which isn't calculated. Correlations that make electrons heavier are left out."], "values": {"plasma_frequency_eV": 3.57, "rms_fermi_velocity_1e5_m_per_s": 7.15, "resistivity_times_mean_free_path_1e-16_ohm_m2": 29.9, "lowest_plasma_frequency_eV": 2.17, "highest_plasma_frequency_eV": 4.1, "resistivity_times_mean_free_path_along_best_axis_1e-16_ohm_m2": 23.5, "resistivity_times_mean_free_path_along_worst_axis_1e-16_ohm_m2": 66.8}, "structure": {"origin_choice": 2, "cell": {"a": 4.102, "c": 9.056}, "sites": [["Ca", "2c", 0.25, 0.25, 0.1538], ["In", "2c", 0.25, 0.25, 0.564], ["P", "2c", 0.25, 0.25, 0.8345]], "relaxed_in": "r²SCAN+rVV10", "starting_structure": "a calculated one, made by putting other elements into a structure from the Materials Project or the Crystallography Open Database and relaxing it with the learned potential PET-OMat"}, "ground_state": {"method": "r²SCAN+rVV10", "program": "dft", "energy_above_hull_meV_per_atom": 46, "magnetic_order": "none"}, "notes_on_the_results": {"notes": ["The plasma frequency is 4.10 eV in the ab plane and 2.17 along c, with a root mean square of 3.57. On their own k-mesh, these sums have 0.24 states per eV and atom at the Fermi level.", "The resistivity times λ is 23.5 × 10⁻¹⁶ Ω m² in the ab plane and 66.8 along c, with a harmonic mean of 29.9."]}, "run_times": {"this_property": ["r²SCAN+rVV10 single point with band energies, 2 runs (6 atoms, 294 k-points): 11 s (bands at 135 k-points) and 15 s (bands at 60 k-points) on 4 vCPUs.", "r²SCAN+rVV10 single point with band energies (6 atoms, 294 k-points, bands at 320 k-points): 11 s on 16 vCPUs (AMD EPYC).", "BoltzTraP2, band interpolation and Boltzmann transport, 2 runs (6 atoms, 7 bands): 6 s (135 irreducible k-points) and 8 s (60 irreducible k-points) on 4 vCPUs (AMD EPYC).", "Together these used 5.6 vCPU-minutes."]}}